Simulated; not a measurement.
{"material": "amorphous SiO₂/largely crystalline HfO₂ with an oxide layer of 75% Ti and 25% Li", "family": "dipole layers between amorphous silica and largely crystalline hafnia", "design": {"dopant": "Li", "codopant": "Ti", "share": 75}, "added_cations_1e14_per_cm2": {"Li": 1.81, "Ti": 5.44}, "method": "Learned potentials made this structure. NEP89 quenched the two films, and PET-MAD relaxed them, and then, with every mass set to 25 u, melted the middle of the stack at 5000 K, held it at 3200 K for 4.5 ps, cooled it to 1400 K in 9 ps and then to 100 K, and relaxed it. r²SCAN at 500 eV (PAW, Γ point, dipole correction) then relaxed it for up to 12 steps, towards 0.12 eV/Å. Atoms tagged 0 stayed where the potentials put them, and those tagged 2 moved as one body. The undoped stacks' and crystalline oxides' values were calculated beforehand in the DFT code, with the same PAW files. A threshold shift is the vacuum step of a blank, which is the same stack with a layer of HfO₂, less this stack's.", "check_against_measurements": "This method missed its check: for six elements, differences between mean shifts were 0.32 V off, where 0.25 was allowed and predicting no change gives 0.44. That supports a large change's direction, and not its size. The other quantities are unchecked. No measured shift was compared for Li. Measured with Ti alone, in other stacks: about +0.25 V for 1 nm of its oxide (Maeng et al., Applied Physics Letters 96, 082905, 2010).", "limits": "There is no silicon channel, gate metal or fixed charge, and the layer was put at the interface by hand. The potentials have no explicit long-range electrostatics. PET-MAD's energies favour large dipoles more than r²SCAN's do, so it probably exaggerates differences between layers. The slab's free faces can set its gap. The melt's height is fixed by an assumed volume for each oxide, which the added thickness mostly repeats.", "note": "This is one small glass. Its step scatters from glass to glass by 0.6 to 1.2 V, depending on the layer, so only the mean of many is a prediction. A state's shares are as the DFT code divides it among the atoms, and another division would give other shares.", "zero_of_the_shifts": "The blank only adds HfO₂ to HfO₂, which should shift nothing, yet its vacuum step lies 0.26 ± 0.05 V from that of the stack with no layer, for an unknown cause. So the zero of these shifts is unsure by about that much, and those from the blank were mostly more negative than the measured ones.", "threshold_shift_of_all_cells_V": {"mean": -0.454, "standard_error": 0.077, "cells": 128, "mean_from_the_stack_with_no_layer": -0.189}, "r2SCAN": {"vacuum_step_hafnia_less_silica_eV": -0.739, "slab_gap_eV": 2.838, "highest_filled_state_shares": {"Si": 0.0, "O": 0.95, "Hf": 0.04, "Ti": 0.0, "Li": 0.0}, "lowest_empty_state_shares": {"Si": 0.01, "O": 0.24, "Hf": 0.02, "Ti": 0.72, "Li": 0.0}, "threshold_shift_V": -0.223, "largest_force_left_eV_per_angstrom": 0.098, "dopants": {"Li": {"effective_coordination_number": 3.38, "oxygen_bond_angstrom": 1.943, "share_of_its_oxygens_on_Si": 0.29, "share_of_its_oxygens_on_Hf": 0.86}, "Ti": {"effective_coordination_number": 4.6, "oxygen_bond_angstrom": 1.883, "share_of_its_oxygens_on_Si": 0.3, "share_of_its_oxygens_on_Hf": 0.74}}, "Si_O_Si_bridges": 42, "oxygens_on_one_Si": 12, "O_O_bonds": 0}, "structure_from_the_learned_potentials": {"cell_angstrom": [10.5, 10.5, 29.0], "elements": "Si O Si O O Si Si O Si O O O O Si O Si O O O O Si O Si O O Si Si Si O O O O Si O O Si O O O Si O O O Si O Si O O O O O O O Si Si O O O O O O O Si Si Si O Si O O Si O O Hf Hf Hf Hf Hf O O O Hf Hf O Hf Hf O O O O O O Hf O O O O O O Hf Hf O Hf O O O O O O Hf O O O Hf O Hf O Hf Hf O O O O O Hf O Hf O O O O O Hf Hf O Hf Hf O O O O O O O O Ti Li O Ti O O O O O O O Ti O Ti O Li Ti Ti O O O", "tags": "111100101001000000000101111000010101001010100010101100110001111111110011222122222111221121121212111112121112121222121121221212121221122121112122111111111111111111111", "positions_angstrom": [[7.562, 4.932, 9.232], [1.233, 3.743, 15.216], [7.637, 2.783, 16.406], [6.779, 1.684, 15.48], [0.617, 8.298, 5.959], [5.634, 7.336, 8.64], [0.421, 2.651, 16.096], [6.863, 6.361, 9.089], [9.813, 9.018, 11.837], [8.092, 10.269, 8.035], [0.619, 5.64, 6.095], [4.873, 7.852, 9.966], [3.835, 1.949, 5.469], [0.667, 4.243, 6.925], [4.625, 6.351, 7.814], [8.202, 0.136, 6.441], [4.425, 3.103, 7.71], [7.179, 9.641, 5.629], [0.771, 4.534, 8.523], [8.822, 2.155, 8.669], [4.677, 1.736, 8.549], [3.493, 1.44, 12.687], [8.435, 2.931, 7.303], [2.321, 8.714, 9.758], [9.029, 4.97, 12.113], [3.201, 5.758, 11.516], [3.331, 0.882, 11.158], [1.352, 7.004, 6.555], [7.817, 1.752, 6.318], [5.42, 7.312, 5.467], [9.778, 3.491, 6.603], [10.261, 9.534, 10.368], [3.579, 0.453, 6.112], [7.167, 3.999, 10.515], [2.006, 3.444, 6.492], [3.594, 8.487, 10.708], [9.753, 10.49, 5.96], [1.272, 7.04, 8.188], [3.072, 7.399, 11.87], [5.799, 8.831, 6.034], [4.034, 9.904, 11.298], [2.869, 7.014, 6.006], [7.019, 4.272, 16.181], [7.788, 0.97, 9.084], [6.238, 1.427, 8.873], [0.658, 9.84, 6.457], [9.026, 5.526, 9.599], [2.009, 0.063, 5.902], [0.584, 6.239, 10.686], [0.725, 9.852, 8.066], [7.818, 0.453, 10.578], [6.44, 0.89, 12.892], [3.978, 0.544, 7.69], [3.627, 3.347, 6.314], [9.508, 6.104, 11.044], [1.837, 0.618, 10.467], [5.976, 8.555, 7.627], [4.214, 4.76, 5.716], [7.401, 4.099, 7.826], [0.724, 8.816, 12.627], [9.064, 7.565, 11.622], [4.036, 1.833, 10.046], [7.882, 3.807, 11.994], [1.35, 5.846, 9.301], [7.868, 0.817, 12.154], [4.724, 5.395, 11.907], [1.164, 9.856, 9.635], [2.2, 4.924, 12.507], [4.566, 9.791, 5.551], [4.319, 6.324, 6.211], [8.874, 10.095, 12.644], [2.836, 5.556, 9.946], [6.86, 4.412, 22.001], [9.448, 2.659, 23.099], [4.197, 9.661, 23.092], [4.625, 7.698, 15.563], [9.45, 9.659, 23.097], [8.301, 0.912, 23.525], [5.451, 6.16, 21.516], [2.729, 6.161, 21.712], [1.614, 4.412, 22.003], [5.509, 6.228, 19.227], [4.011, 2.561, 18.417], [3.019, 1.115, 17.381], [9.447, 6.158, 23.099], [5.491, 4.415, 23.476], [9.067, 0.155, 15.71], [1.265, 4.45, 19.889], [0.241, 7.914, 23.465], [4.27, 7.899, 19.457], [3.114, 7.772, 16.8], [1.614, 7.912, 21.996], [9.413, 7.925, 19.757], [8.299, 4.412, 23.527], [0.541, 8.657, 15.187], [0.24, 4.407, 23.473], [1.149, 6.35, 14.697], [1.489, 0.967, 19.926], [10.177, 7.06, 16.228], [7.261, 9.985, 16.095], [8.609, 6.321, 17.892], [6.863, 7.907, 21.997], [3.812, 1.202, 15.531], [2.726, 2.664, 21.716], [4.293, 10.359, 18.102], [1.096, 2.646, 17.613], [7.217, 2.356, 17.898], [0.202, 2.654, 21.517], [5.814, 2.627, 19.253], [7.981, 6.158, 21.705], [6.797, 7.842, 19.784], [5.448, 2.67, 21.516], [6.864, 0.912, 21.998], [2.726, 9.662, 21.704], [0.321, 9.783, 19.369], [5.49, 0.913, 23.464], [5.068, 1.807, 14.111], [5.515, 9.558, 19.386], [8.3, 7.905, 23.525], [6.347, 0.858, 19.964], [7.976, 2.664, 21.711], [3.05, 7.916, 23.523], [9.542, 0.811, 19.14], [4.197, 2.663, 23.102], [9.962, 8.865, 17.59], [1.611, 0.912, 21.998], [9.261, 4.074, 19.387], [3.05, 0.91, 23.523], [3.123, 8.931, 14.351], [0.199, 9.663, 21.512], [5.491, 7.912, 23.468], [10.162, 5.789, 19.476], [0.008, 2.512, 19.432], [3.05, 4.415, 23.533], [4.199, 6.162, 23.101], [2.632, 7.072, 18.518], [5.45, 9.658, 21.509], [8.104, 8.066, 16.179], [3.685, 6.212, 14.401], [5.851, 6.811, 17.241], [0.206, 6.157, 21.519], [5.666, 9.325, 15.211], [0.24, 0.907, 23.471], [7.973, 9.659, 21.715], [0.168, 10.108, 16.212], [2.494, 0.556, 14.227], [1.503, 8.033, 19.858], [8.257, 8.078, 18.403], [7.072, 9.638, 18.026], [3.75, 5.448, 18.741], [4.298, 3.717, 14.275], [6.732, 3.98, 13.136], [6.394, 4.479, 19.798], [1.48, 10.268, 17.638], [6.178, 6.438, 14.636], [7.394, 6.07, 16.072], [0.776, 6.252, 17.774], [1.818, 7.961, 13.804], [8.527, 2.331, 12.208], [2.724, 3.917, 18.821], [5.328, 5.091, 13.613], [2.285, 4.932, 14.317], [8.999, 5.831, 15.288], [9.295, 2.83, 16.177], [0.976, 1.21, 15.505]]}, "structure_after_r2SCAN": {"cell_angstrom": [10.5, 10.5, 29.0], "elements": "Si O Si O O Si Si O Si O O O O Si O Si O O O O Si O Si O O Si Si Si O O O O Si O O Si O O O Si O O O Si O Si O O O O O O O Si Si O O O O O O O Si Si Si O Si O O Si O O Hf Hf Hf Hf Hf O O O Hf Hf O Hf Hf O O O O O O Hf O O O O O O Hf Hf O Hf O O O O O O Hf O O O Hf O Hf O Hf Hf O O O O O Hf O Hf O O O O O Hf Hf O Hf Hf O O O O O O O O Ti Li O Ti O O O O O O O Ti O Ti O Li Ti Ti O O O", "tags": "111100101001000000000101111000010101001010100010101100110001111111110011222122222111221121121212111112121112121222121121221212121221122121112122111111111111111111111", "positions_angstrom": [[7.56, 4.93, 9.227], [1.362, 3.807, 15.001], [7.823, 2.877, 16.199], [6.976, 1.759, 15.301], [0.617, 8.298, 5.959], [5.634, 7.336, 8.64], [0.594, 2.699, 15.888], [6.863, 6.361, 9.089], [9.868, 8.969, 11.796], [8.092, 10.269, 8.035], [0.619, 5.64, 6.095], [4.903, 7.886, 9.954], [3.835, 1.949, 5.469], [0.667, 4.243, 6.925], [4.625, 6.351, 7.814], [8.202, 0.136, 6.441], [4.425, 3.103, 7.71], [7.179, 9.641, 5.629], [0.771, 4.534, 8.523], [8.822, 2.155, 8.669], [4.677, 1.736, 8.549], [3.589, 1.516, 12.636], [8.435, 2.931, 7.303], [2.345, 8.736, 9.722], [8.981, 4.927, 12.104], [3.314, 5.764, 11.409], [3.344, 0.914, 11.144], [1.352, 7.004, 6.555], [7.817, 1.752, 6.318], [5.42, 7.312, 5.467], [9.778, 3.491, 6.603], [10.258, 9.518, 10.325], [3.579, 0.453, 6.112], [7.172, 3.954, 10.478], [2.006, 3.444, 6.492], [3.618, 8.526, 10.67], [9.753, 10.49, 5.96], [1.272, 7.04, 8.188], [3.13, 7.391, 11.794], [5.799, 8.831, 6.034], [4.047, 9.937, 11.269], [2.869, 7.014, 6.006], [7.217, 4.36, 15.9], [7.788, 0.97, 9.084], [6.238, 1.427, 8.873], [0.658, 9.84, 6.457], [9.026, 5.509, 9.596], [2.009, 0.063, 5.902], [0.602, 6.167, 10.696], [0.725, 9.852, 8.066], [7.843, 0.388, 10.546], [6.506, 0.828, 12.828], [3.978, 0.544, 7.69], [3.627, 3.347, 6.314], [9.52, 6.054, 11.047], [1.838, 0.624, 10.48], [5.976, 8.555, 7.627], [4.214, 4.76, 5.716], [7.401, 4.099, 7.826], [0.818, 8.778, 12.488], [9.102, 7.524, 11.615], [4.022, 1.865, 10.023], [7.886, 3.719, 11.946], [1.361, 5.839, 9.293], [7.935, 0.76, 12.109], [4.858, 5.435, 11.758], [1.173, 9.866, 9.631], [2.36, 4.895, 12.399], [4.566, 9.791, 5.551], [4.319, 6.324, 6.211], [8.932, 10.043, 12.616], [2.877, 5.576, 9.863], [7.096, 4.525, 21.76], [9.683, 2.772, 22.858], [4.432, 9.774, 22.851], [4.841, 7.793, 15.329], [9.685, 9.772, 22.856], [8.536, 1.025, 23.284], [5.686, 6.273, 21.275], [2.965, 6.274, 21.471], [1.849, 4.525, 21.762], [5.742, 6.332, 18.994], [4.196, 2.708, 18.236], [3.194, 1.234, 17.272], [9.682, 6.271, 22.858], [5.727, 4.528, 23.235], [9.286, 0.273, 15.489], [1.505, 4.568, 19.646], [0.476, 8.027, 23.224], [4.523, 8.006, 19.243], [3.387, 7.933, 16.6], [1.849, 8.025, 21.755], [9.622, 8.015, 19.522], [8.535, 4.525, 23.286], [0.746, 8.713, 15.009], [0.476, 4.52, 23.232], [1.425, 6.409, 14.593], [1.742, 1.08, 19.656], [10.41, 7.109, 16.022], [7.499, 10.029, 15.812], [8.886, 6.424, 17.621], [7.098, 8.02, 21.756], [4.026, 1.312, 15.433], [2.962, 2.777, 21.475], [4.467, 10.487, 17.983], [1.291, 2.728, 17.39], [7.401, 2.521, 17.698], [0.438, 2.767, 21.276], [5.999, 2.739, 19.058], [8.217, 6.271, 21.464], [7.036, 7.945, 19.54], [5.683, 2.783, 21.275], [7.099, 1.025, 21.757], [2.962, 9.775, 21.463], [0.524, 9.89, 19.137], [5.725, 1.026, 23.223], [5.24, 1.932, 13.991], [5.772, 9.68, 19.156], [8.536, 8.018, 23.284], [6.599, 0.967, 19.721], [8.211, 2.776, 21.47], [3.286, 8.028, 23.282], [9.754, 0.926, 18.951], [4.433, 2.776, 22.861], [10.149, 8.969, 17.37], [1.846, 1.024, 21.757], [9.496, 4.209, 19.15], [3.286, 1.023, 23.282], [3.325, 8.97, 14.123], [0.434, 9.776, 21.271], [5.726, 8.025, 23.228], [10.415, 5.911, 19.245], [0.214, 2.631, 19.211], [3.285, 4.528, 23.292], [4.434, 6.275, 22.86], [2.887, 7.218, 18.304], [5.685, 9.77, 21.268], [8.343, 8.136, 15.882], [3.915, 6.268, 14.228], [6.127, 6.901, 16.989], [0.441, 6.27, 21.278], [5.852, 9.419, 14.996], [0.476, 1.02, 23.23], [8.208, 9.772, 21.474], [0.366, 10.181, 15.997], [2.72, 0.6, 14.16], [1.72, 8.15, 19.628], [8.47, 8.157, 18.156], [7.28, 9.715, 17.737], [3.992, 5.581, 18.463], [4.347, 3.836, 14.213], [6.672, 3.772, 13.052], [6.612, 4.588, 19.568], [1.677, 10.34, 17.416], [6.41, 6.512, 14.346], [7.624, 6.155, 15.789], [1.046, 6.37, 17.559], [1.989, 7.988, 13.654], [8.596, 2.272, 12.132], [2.935, 4.077, 18.542], [5.437, 5.17, 13.481], [2.528, 4.914, 14.192], [9.246, 5.88, 15.058], [9.478, 2.9, 15.986], [1.17, 1.282, 15.287]]}, "run_times": ["melt and quench of 2 cells with the learned potential PET-MAD, 64 runs (165 atoms): 2,270 to 5,485 s each on 4 vCPUs (AMD EPYC, Intel Xeon).", "r²SCAN relaxation, 128 runs (165 atoms): 124 to 843 s each on 16 vCPUs (AMD EPYC, Intel Xeon).", "HSE06 single point, 4 runs (165 atoms): 485 to 1,230 s each on 16 vCPUs (AMD EPYC, Intel Xeon)."]}